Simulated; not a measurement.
{"formula": "ZnTiO3", "space_group": "R-3", "property": "core-level shift in X-ray photoemission", "of": {"line": "Ti 2p", "reference": "titanium, in space group 194"}, "method": {"name": "r²SCAN without spin–orbit coupling, with a core electron taken out of one atom in a supercell of 80 atoms, and the valence electrons relaxed (ΔSCF). Our own script subtracts the reference crystal's result", "program": "VASP 6.6.1, with our DFT code and pydefect 0.10.1 for a charged supercell's images", "known_error": "In our tests on 16 lines of oxides with a gap, 11 shifts were 0.4 to 1.5 eV above the measured ones, by 1.1 on average, and the others, which were Ti's and those of the narrow-gap Bi₂O₂Se, were up to 0.8 below them."}, "notes": ["The hole leaves the supercell charged. The screening part includes a correction of +0.42 eV for its periodic images, with the electrons' permittivity of 4.6 to 5.7 that our DFT code gives in r²SCAN.", "Counted from the valence band's top, as the known error's measurements of such crystals are too, a shift tells as much of that top as of the atom's charge. Counted from the Fermi level, as most spectra are, the line would lie higher by up to that top's real distance from the conduction band. The top is r²SCAN's, whose error differs between kinds of state, so a small shift between two crystals with unlike tops may be the functional's.", "A positive shift is a higher binding energy than the reference's. The initial-state part is from the level's depth in the ground state, and the screening part is positive where the hole is screened less well than in the reference. Satellites, vibrations and surfaces are left out.", "The level's depth is from the crystal's own cell, and the screening part from two runs of the supercell with the same settings, with the hole and without. There the hole's atom is a species of its own, and the others may have softer PAW files.", "The reference was calculated at its measured structure.", "The remaining notes are on the crystal's structure and ground state.", "In a wide-gap oxide of Ti, V, Nb, Ta, Mo or W, the gap in r²SCAN is typically 0 to 15% below the measured edge of absorption, by our tests."], "caution": "The crystal's structure or ground state is in some doubt; see the notes after the results.", "values": {"binding_energy_from_the_valence_band_top_eV": 454.99, "binding_energy_shift_eV": 1.19, "initial_state_part_eV": -0.56, "screening_part_eV": 1.75, "counted_from": "the valence band's top", "reference_counted_from": "the Fermi level"}, "structure": {"cell": {"a": 5.071, "c": 13.874}, "sites": [["Zn", "6c", 0, 0, 0.1395], ["Ti", "6c", 0, 0, 0.3542], ["O", "18f", 0.0163, 0.3702, 0.9209]], "relaxed_in": "r²SCAN", "starting_structure": "a calculated one from the Materials Project"}, "ground_state": {"method": "r²SCAN", "program": "our DFT code", "energy_above_hull_meV_per_atom": 9, "magnetic_order": "none"}, "notes_on_the_results": {"notes": ["The remaining notes are on the crystal's structure and ground state.", "Only estimates put some other structures of this formula higher, so one may still be lower. They rest partly on a stored DFT result in our DFT code's r²SCAN, and partly on structures that a learned potential relaxed, and DFT didn't."]}, "run_times": {"this_property": ["Our DFT code, r²SCAN DFPT permittivity and Born charges with their ground state (10 atoms, 98 k-points, 98-point k-mesh for the density and further k-points of its own for the field's response): 6 s on 16 vCPUs (AMD EPYC).", "pydefect, image-charge correction: 1 s on 4 vCPUs (AMD EPYC).", "Its runs, timed or not, include those on its reference."]}}